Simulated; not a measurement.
{"formula": "RbTl2BiBr6", "space_group": "R3", "property": "orbital make-up of the electronic states", "method": {"name": "r²SCAN+rVV10, with Löwdin's projections of the states", "program": "our DFT code", "known_error": "In our tests on 61 crystals, our DFT code and VASP agreed within 0.05 eV on a centre and 1 point on a share nine times in ten, but another choice of orbitals often changes a share by 10 to 60% of itself, and typically moves a centre by 0.1 eV, or by 0.3 for an early metal's d and 0.7 for a metal's p."}, "notes": ["Our DFT code projects the states on free atoms' orbitals, made orthogonal by Löwdin's method, and our own script averages over energy, so counts and shares are approximate.", "A shell's centre is the mean energy of the middle 80% of its filled states, over all its element's atoms, and its marks are the means around their 10% and 90% points. Its count includes its share of the bonds, so a formally empty shell has one too.", "Energies are from the valence-band top, and states are counted down to −17 eV. A shell may have gaps between its marks, so its centre is a mean and needn't be a level. Weight in a distant band can pull a mark far out, and the centre too.", "The shares of the highest filled and the lowest empty state are means over any states that are degenerate with them. Those within 0.3 eV can differ, since a flatter band nearby can outweigh that state.", "The rest of the states lies in shells that aren't named, such as most elements' outer s, or in no orbital, as between the atoms. Most metals' empty p shells aren't projected on, so their neighbours' counts and shares take in part of that weight.", "These states are calculated without spin–orbit coupling, which would split Bi 6p, Br 4p, Rb 4p and Tl 6p.", "The remaining notes are on the crystal's structure and ground state.", "Without spin–orbit coupling, the gap in r²SCAN+rVV10 of a compound of Pb, Bi or Po can be far wider than the real one, as it is in PbTe and Bi₂Te₃.", "With spin–orbit coupling a gap in r²SCAN+rVV10 is usually too narrow, so it needn't be nearer the real one than the gap without."], "caution": "The crystal's structure or ground state is in some doubt; see the notes after the results.", "values": {"filled_shells": {"Rb 4p": {"electrons_per_atom": 6.0, "centre_eV": -9.43, "lower_mark_eV": -9.6, "upper_mark_eV": -9.3}, "Tl 6s": {"electrons_per_atom": 2.0, "centre_eV": -3.26, "lower_mark_eV": -4.3, "upper_mark_eV": -0.2}, "Tl 6p": {"electrons_per_atom": 0.8, "centre_eV": null, "lower_mark_eV": null, "upper_mark_eV": -1.0}, "Bi 6s": {"electrons_per_atom": 2.0, "centre_eV": -9.33, "lower_mark_eV": -12.6, "upper_mark_eV": -2.8}, "Bi 6p": {"electrons_per_atom": 2.0, "centre_eV": null, "lower_mark_eV": null, "upper_mark_eV": -2.8}, "Br 4p": {"electrons_per_atom": 5.4, "centre_eV": -1.37, "lower_mark_eV": -3.2, "upper_mark_eV": -0.4}}, "shares_within_0.3_eV_of_the_valence_band_top_percent": {"Br 4p": 75, "Tl 6s": 20, "Bi 6s": 2, "Tl 6p": 1, "the rest": 1}, "shares_within_0.3_eV_of_the_conduction_band_bottom_percent": {"Bi 6p": 47, "Tl 6p": 23, "Br 4p": 17, "the rest": 13}, "shares_of_the_highest_filled_state_percent": {"Br 4p": 74, "Tl 6s": 21, "Bi 6s": 2, "Tl 6p": 1, "the rest": 1}, "shares_of_the_lowest_empty_state_percent": {"Bi 6p": 42, "Tl 6p": 28, "Br 4p": 14, "Tl 6s": 1, "the rest": 15}}, "structure": {"cell": {"a": 8.315, "c": 19.325}, "sites": [["Rb", "3a", 0, 0, 0], ["Tl", "3a", 0, 0, 0.2182], ["Tl", "3a", 0, 0, 0.7398], ["Bi", "3a", 0, 0, 0.5195], ["Br", "9b", -0.0051, 0.7302, 0.613], ["Br", "9b", 0.0653, 0.3501, 0.1086]], "relaxed_in": "r²SCAN+rVV10", "starting_structure": "a calculated one from the Alexandria database"}, "ground_state": {"method": "r²SCAN+rVV10", "program": "our DFT code", "energy_above_hull_meV_per_atom": 61, "magnetic_order": "none"}, "notes_on_the_results": {"notes": ["Part of Tl 6p lies far down, among the s bands, which pull its lower mark down to −13.9 eV, and can pull its centre too, which comes out at −3.58 eV, so neither is given as a value.", "Part of Bi 6p lies far down, among the s bands, which pull its lower mark down to −12.3 eV, and can pull its centre too, which comes out at −3.79 eV, so neither is given as a value.", "The highest energy at which Rb 4p holds most of the states is −9.25 eV, and the next band begins 4.80 eV above that.", "The remaining notes are on the crystal's structure and ground state.", "The crystal's relaxation moved far from the starting structure."]}, "run_times": {"this_property": ["Our DFT code, r²SCAN+rVV10 single point with density of states (10 atoms, 4×4×4 k-mesh, 9×9×9 k-mesh for the density of states): 23 s on 16 vCPUs (AMD EPYC)."]}}